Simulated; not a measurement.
{"formula": "C9H12N2O4", "space_group": "Cc", "property": "electric field gradients and quadrupole couplings", "method": {"name": "r²SCAN+rVV10", "program": "dft", "known_error": "In our tests on 74 crystals, 83 quadrupole couplings of various elements lay typically 10% from the measured ones, and within 25% four times in five, though small ones can be far off."}, "notes": ["The gradients are for atoms at rest. Vzz is the tensor's principal value of largest size. A coupling is the size of eQVzz/h, for the isotope's tabulated quadrupole moment Q (Stone, IAEA, INDC(NDS)-0833, 2021). A site's number counts its element's sites in the structure's order.", "Our tests had no ²H, and no ¹⁴N in a molecule. Where water or a CH₃, NH₃ or NH₄ group turns, a measured coupling is an average, and can be far smaller.", "The remaining notes are on the crystal's structure and ground state.", "In a crystal of molecules, the gap in r²SCAN+rVV10 was typically 35 to 45% narrower than by G₀W₀ in our tests."], "caution": "Some of these results are doubtful; see the notes after them.", "structure": {"cell": {"a": 14.014, "b": 8.968, "c": 9.956, "beta": 127.9}, "sites": [["C", "4a", -0.0044, 0.0141, 0.0172], ["C", "4a", 0, 0.2282, 0.5], ["C", "4a", 0.0394, 0.3081, 0.6615], ["C", "4a", 0.0846, 0.098, 0.5302], ["C", "4a", 0.1864, 0.327, 0.2207], ["C", "4a", 0.2506, 0.2592, 0.3755], ["C", "4a", 0.2977, 0.1519, 0.2235], ["C", "4a", 0.3999, 0.3891, 0.9448], ["C", "4a", 0.4718, 0.1635, 0.8653], ["H", "4a", 0.0262, 0.053, 0.1417], ["H", "4a", 0.035, 0.4906, 0.308], ["H", "4a", 0.0898, 0.0867, 0.4256], ["H", "4a", 0.1219, 0.4168, 0.1684], ["H", "4a", 0.1753, 0.1056, 0.65], ["H", "4a", 0.1764, 0.2745, -0.0003], ["H", "4a", 0.2543, 0.2782, 0.4851], ["H", "4a", 0.3361, 0.0769, 0.1835], ["H", "4a", 0.3334, 0.3911, 0.8065], ["H", "4a", 0.376, 0.0767, 0.4708], ["H", "4a", 0.3524, 0.3762, -0.001], ["H", "4a", 0.4715, 0.3897, 0.4348], ["O", "4a", 0.0617, 0.4286, 0.4137], ["O", "4a", 0.1147, 0.2469, 0.8014], ["O", "4a", 0.376, 0.1622, 0.7214], ["O", "4a", 0.4871, 0.0677, 0.1412], ["N", "4a", 0.2177, 0.2589, 0.1294], ["N", "4a", 0.3192, 0.1502, 0.374]], "relaxed_in": "r²SCAN+rVV10", "starting_structure": "a measured one from the Crystallography Open Database"}, "values": {"sites": {"C1": {"Vzz_1e21_V_per_m2": -0.74, "asymmetry": 0.42}, "C2": {"Vzz_1e21_V_per_m2": -0.49, "asymmetry": 0.98}, "C3": {"Vzz_1e21_V_per_m2": 3.85, "asymmetry": 0.38}, "C4": {"Vzz_1e21_V_per_m2": 1.25, "asymmetry": 0.94}, "C5": {"Vzz_1e21_V_per_m2": -2.74, "asymmetry": 0.24}, "C6": {"Vzz_1e21_V_per_m2": -2.98, "asymmetry": 0.27}, "C7": {"Vzz_1e21_V_per_m2": -2.34, "asymmetry": 0.17}, "C8": {"Vzz_1e21_V_per_m2": 1.21, "asymmetry": 0.84}, "C9": {"Vzz_1e21_V_per_m2": 3.99, "asymmetry": 0.84}, "H1": {"Vzz_1e21_V_per_m2": 2.83, "asymmetry": 0.01, "isotope": "2H", "quadrupole_coupling_size_MHz": 0.196, "highest_NQR_line_MHz": 0.147}, "H2": {"Vzz_1e21_V_per_m2": 1.71, "asymmetry": 0.18, "isotope": "2H", "quadrupole_coupling_size_MHz": 0.118, "highest_NQR_line_MHz": 0.094}, "H3": {"Vzz_1e21_V_per_m2": 2.78, "asymmetry": 0.02, "isotope": "2H", "quadrupole_coupling_size_MHz": 0.192, "highest_NQR_line_MHz": 0.145}, "H4": {"Vzz_1e21_V_per_m2": 2.84, "asymmetry": 0.08, "isotope": "2H", "quadrupole_coupling_size_MHz": 0.196, "highest_NQR_line_MHz": 0.151}, "H5": {"Vzz_1e21_V_per_m2": 2.81, "asymmetry": 0.04, "isotope": "2H", "quadrupole_coupling_size_MHz": 0.194, "highest_NQR_line_MHz": 0.147}, "H6": {"Vzz_1e21_V_per_m2": 2.1, "asymmetry": 0.18, "isotope": "2H", "quadrupole_coupling_size_MHz": 0.145, "highest_NQR_line_MHz": 0.115}, "H7": {"Vzz_1e21_V_per_m2": 2.91, "asymmetry": 0.06, "isotope": "2H", "quadrupole_coupling_size_MHz": 0.201, "highest_NQR_line_MHz": 0.154}, "H8": {"Vzz_1e21_V_per_m2": 2.73, "asymmetry": 0.12, "isotope": "2H", "quadrupole_coupling_size_MHz": 0.189, "highest_NQR_line_MHz": 0.147}, "H9": {"Vzz_1e21_V_per_m2": 2.78, "asymmetry": 0.01, "isotope": "2H", "quadrupole_coupling_size_MHz": 0.192, "highest_NQR_line_MHz": 0.144}, "H10": {"Vzz_1e21_V_per_m2": 2.87, "asymmetry": 0.13, "isotope": "2H", "quadrupole_coupling_size_MHz": 0.199, "highest_NQR_line_MHz": 0.155}, "H11": {"Vzz_1e21_V_per_m2": 2.82, "asymmetry": 0.03, "isotope": "2H", "quadrupole_coupling_size_MHz": 0.195, "highest_NQR_line_MHz": 0.147}, "H12": {"Vzz_1e21_V_per_m2": 2.83, "asymmetry": 0.01, "isotope": "2H", "quadrupole_coupling_size_MHz": 0.195, "highest_NQR_line_MHz": 0.147}, "O1": {"Vzz_1e21_V_per_m2": 11.9, "asymmetry": 0.18, "isotope": "17O", "quadrupole_coupling_size_MHz": 7.36, "highest_NQR_line_MHz": 2.19}, "O2": {"Vzz_1e21_V_per_m2": -13.1, "asymmetry": 0.43, "isotope": "17O", "quadrupole_coupling_size_MHz": 8.13, "highest_NQR_line_MHz": 2.36}, "O3": {"Vzz_1e21_V_per_m2": -14.8, "asymmetry": 0.05, "isotope": "17O", "quadrupole_coupling_size_MHz": 9.18, "highest_NQR_line_MHz": 2.75}, "O4": {"Vzz_1e21_V_per_m2": 10.4, "asymmetry": 0.99, "isotope": "17O", "quadrupole_coupling_size_MHz": 6.44, "highest_NQR_line_MHz": 1.71}, "N1": {"Vzz_1e21_V_per_m2": 3.04, "asymmetry": 0.48, "Vzz_axis": "at 90° to the line to its nearest atom, an H", "isotope": "14N", "quadrupole_coupling_size_MHz": 1.5, "highest_NQR_line_MHz": 1.31}, "N2": {"Vzz_1e21_V_per_m2": -3.37, "asymmetry": 0.66, "Vzz_axis": "at 89° to the line to its nearest atom, an H", "isotope": "14N", "quadrupole_coupling_size_MHz": 1.66, "highest_NQR_line_MHz": 1.52}}}, "ground_state": {"method": "r²SCAN+rVV10", "program": "dft", "energy_above_hull_meV_per_atom": 191, "magnetic_order": "none"}, "notes_on_the_results": {"notes": ["By Löwdin's projections, N1's p orbital along the axis of Vzz holds 1.18 electrons, and the two across it 1.39 each on average; N2's p orbital along the axis of Vzz holds 1.45 electrons, and the two across it 1.25 each on average. These counts move charge from anions to cations, so they compare only between sites with like neighbours, and to about 0.03 electron. In our tests such counts followed large changes of a gradient, but not always those of about 10%.", "Where the asymmetry is near 1, Vzz's sign and axis say little.", "The remaining notes are on the crystal's structure and ground state.", "Its volume ends 7% smaller and its cell's a ends 6% shorter than in the measured structure from which it began. The calculation leaves out thermal and zero-point expansion."]}, "run_times": {"this_property": ["r²SCAN+rVV10 single point with electric field gradients (54 atoms, 84 k-points): 48 s on 16 vCPUs (Intel Xeon).", "r²SCAN+rVV10 single point (54 atoms, 84 k-points): 41 s on 16 vCPUs (Intel Xeon).", "Together these used 24 vCPU-minutes."]}}